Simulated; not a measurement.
{"formula": "Sr2PdZn4Ge3", "space_group": "P-4m2", "property": "Bader charges", "method": {"name": "r²SCAN, with Bader's analysis of the density", "program": "our DFT code", "known_error": "In our tests on over 100 crystals, our DFT code's and VASP's mean charges of an element differed by 0.01 e in the median, and by about 0.3 e at most, in perchlorates, where our DFT code's match a calculation with all the electrons."}, "notes": ["Sites are numbered by element in the order of the structure's list, and are given only where an element's atoms differ by 0.05 e or more.", "A Bader charge is not an oxidation state: in a salt it's usually smaller, and in an alloy it also counts how the atoms share the space.", "Our own script averages the atoms' charges, and gives any maximum of the density on a bond between two like atoms of a non-metal or metalloid to those atoms.", "Electrons between the atoms, as in an electride, count as an atom's unless the density has a maximum there."], "values": {"mean_charges_e": {"Sr": 1.39, "Pd": -0.7, "Zn": 0.1, "Ge": -0.83}, "charges_of_unlike_sites_e": {"Zn1": 0.14, "Zn2": 0.15, "Zn3": 0.06, "Ge1": -0.56, "Ge2": -0.97}, "mean_basin_volumes_Å3": {"Sr": 18.7, "Pd": 22.2, "Zn": 16.4, "Ge": 24.6}}, "structure": {"cell": {"a": 4.335, "c": 10.575}, "sites": [["Sr", "2g", 0, 0.5, 0.2475], ["Pd", "1a", 0, 0, 0], ["Zn", "1c", 0.5, 0.5, 0.5], ["Zn", "1d", 0, 0, 0.5], ["Zn", "2g", 0, 0.5, 0.8731], ["Ge", "1b", 0.5, 0.5, 0], ["Ge", "2g", 0, 0.5, 0.6358]], "relaxed_in": "r²SCAN", "starting_structure": "a calculated one from the Alexandria database"}, "ground_state": {"method": "r²SCAN", "program": "our DFT code", "energy_above_hull_meV_per_atom": 44, "magnetic_order": "none"}, "run_times": {"this_property": ["Our DFT code, r²SCAN single point with Bader charges (10 atoms, 432 k-points): 40 s on 4 vCPUs (AMD EPYC)."]}}